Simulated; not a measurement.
{"material": "NbBe3", "space_group": "R-3m (166)", "method": "Plane-wave PAW DFT in our DFT code, on a perfect, fully ordered crystal, which may really be disordered, or stable only at another pressure or temperature. The main method, r²SCAN, relaxed it at 0 K within its space group, and searched its primitive cell for a lower electronic or magnetic state. Its Fermi surface is in r²SCAN, PBEsol, LAK (the meta-GGA of Lebeda, Aschebrock and Kümmel), HSE06 and r²SCAN with spin–orbit coupling, all from that structure and any moments, with no further search. Spin–orbit coupling is left out unless it's named. The interpolated bands were cut into sheets at a row of energies, for a thermal mean at 295 K, and Chambers's formula was summed over the electrons' semiclassical orbits on them, without magnetic breakdown. Except in any section on phonons, the scattering isn't calculated. Every state is assumed to have either the same mean free path λ or the same relaxation time, whose size then cancels from the weak-field Hall coefficient. In r²SCAN with spin–orbit coupling the sheets are the program's coarser ones, since the run with the usual ones failed. The Hall tensors for assumed scattering in r²SCAN with spin–orbit coupling, at 295 K, and any bands' parts of them, come instead from further runs, in which our own code summed the weak-field limit of Chambers's formula over the sheets' triangles, with no orbits. Those sheets were cut at the usual accuracy, though in r²SCAN with spin–orbit coupling without the program's optional refinement.", "definitions": "The Hall tensor R is that of E = (R B) × J, and is negative for electrons. Its mean is a third of its trace. The Hall density is 1/|eR|, from that mean, and counts the carriers only for a single round pocket. ρλ is the resistivity times an equal path, and its mean is that of the mean conductivity. The Hall mobility is the size of the mean R over the mean resistivity, so in an anisotropic metal it mixes directions. It's left out where the anisotropy is extreme, or puts it above the mobility for every choice of axes. The ballistic conductance is per area of the named plane. x lies along a, y in the plane of a and b, and z at right angles to both.", "tests": "Our tests, as shares of a Hall tensor's largest component (or of 0.5e-10 m³/C, if that is more), for assumed scattering: in the main method, finer meshes and sheets moved about 4,000 metals' tensors at 0 K by a median 0.3%, about one in 100 by over 10%, and the worst by 56%. Our own sum over the triangles stands in for the orbits where the usual sheets failed, where ρλ differs over tenfold between directions, or where the tensors at 0 and 295 K lie very far apart. In PBEsol, VASP with BoltzTraP2 repeated 131 cells of up to 8 atoms within a median 2.5% for equal paths and 5% for equal times, though a tenth were over about 20% off, and the worst 73%. The finer settings moved the mean transverse magnetoresistance at 100 T nm by a median 0.3% of itself and up to 20%, where it's over 0.001%. HSE06's k-mesh is twice as coarse as the others', and neither it nor the phonons' meshes were tested.", "lab_check": "Our Hall coefficients missed their lab check, which was fixed beforehand for equal paths. In 15 nonmagnetic compounds at room temperature, two of them silicides and none an aluminide, the main method's differed from the measured ones by a median 59%, with one sign wrong, and 5 of 14 elements' signs were wrong too. For equal times the compounds' differed by 57%, with no sign wrong. With the phonons' own scattering they differed by 39%, with no sign wrong, in the 14 that gave a value. Most of the measurements are of films or were read off figures, and three doubtful ones were left out. Other studies of three of our worst misses, which we looked for only afterwards, differ from those used by up to tenfold and lie nearer to ours, so these figures may overstate our errors up to twofold.", "series": ["The Be–Nb system: Hall coefficients"], "with_the_phonons'_scattering": "Its phonons weren't calculated, so its stability is unchecked too.", "Hall_coefficient_at_295_K_for_assumed_scattering_1e-10_m3_C": {"r²SCAN": {"equal_mean_free_paths": {"field along a": -4.53, "field along c": -3.47, "mean": -4.18}, "equal_relaxation_times": {"field along a": -0.125, "field along c": -4.76, "mean": -1.67}}, "PBEsol": {"equal_mean_free_paths": {"field along a": -5.21, "field along c": -3.31, "mean": -4.58}, "equal_relaxation_times": {"field along a": -1.09, "field along c": -5.19, "mean": -2.46}}, "LAK": {"equal_mean_free_paths": {"field along a": -3.35, "field along c": -3.51, "mean": -3.41}, "equal_relaxation_times": {"field along a": 1.88, "field along c": -3.97, "mean": -0.073}}, "HSE06": {"equal_mean_free_paths": {"field along a": -3.28, "field along c": -3.25, "mean": -3.27}, "equal_relaxation_times": {"field along a": 1.75, "field along c": -3.74, "mean": -0.081}}, "r²SCAN with spin–orbit coupling": {"equal_mean_free_paths": {"field along a": -4.5, "field along c": -3.53, "mean": -4.18}, "equal_relaxation_times": {"field along a": 0.37, "field along c": -4.79, "mean": -1.35}}}, "its_mean_for_equal_paths": {"sign": "All 5 methods with a value have it negative, though they share that assumption.", "range_across_methods_1e-10_m3_C": 1.31, "as_percent_of_their_mean_size": 33.0}, "from_that_mean": {"r²SCAN": {"sign": "as of electrons", "Hall_density_1e22_per_cm3": 1.49, "Hall_density_per_atom": 0.157, "Hall_mobility_for_each_nm_of_path_cm2_V_s": 2.19}, "PBEsol": {"sign": "as of electrons", "Hall_density_1e22_per_cm3": 1.36, "Hall_density_per_atom": 0.143, "Hall_mobility_for_each_nm_of_path_cm2_V_s": 2.4}, "LAK": {"sign": "as of electrons", "Hall_density_1e22_per_cm3": 1.83, "Hall_density_per_atom": 0.193, "Hall_mobility_for_each_nm_of_path_cm2_V_s": 1.75}, "HSE06": {"sign": "as of electrons", "Hall_density_1e22_per_cm3": 1.91, "Hall_density_per_atom": 0.201, "Hall_mobility_for_each_nm_of_path_cm2_V_s": 1.65}, "r²SCAN with spin–orbit coupling": {"sign": "as of electrons", "Hall_density_1e22_per_cm3": 1.49, "Hall_density_per_atom": 0.157, "Hall_mobility_for_each_nm_of_path_cm2_V_s": 2.19}}, "by_band_in_r²SCAN_for_equal_paths": {"about": "The bands near the Fermi level, upwards in energy, but for those with next to no part. Two that a screw axis sticks together on a face of the zone count as one.", "bands": [{"percent_of_the_conductivity": 0.4, "part_of_the_mean_Hall_coefficient_1e-10_m3_C": 0.529}, {"percent_of_the_conductivity": 99.5, "part_of_the_mean_Hall_coefficient_1e-10_m3_C": -4.64}, {"percent_of_the_conductivity": 0.1, "part_of_the_mean_Hall_coefficient_1e-10_m3_C": -0.07}]}, "magnetoresistance": {"about": "The rise of the resistivity in a field, in % and to no finer than 0.001, for equal paths. It depends only on the field times the path. A mean is over fields and currents along x, y and z. These values have no lab check.", "transverse_mean": {"r²SCAN": {"100 T nm": 1.8, "1000 T nm": 60.0}, "PBEsol": {"100 T nm": 1.9, "1000 T nm": 60.0}, "LAK": {"100 T nm": 1.8, "1000 T nm": 59.0}, "HSE06": {"100 T nm": 1.7, "1000 T nm": 58.0}, "r²SCAN with spin–orbit coupling": {"100 T nm": 1.8, "1000 T nm": 59.0}}, "longitudinal_mean": {"r²SCAN": {"100 T nm": 1.1, "1000 T nm": 27.0}, "PBEsol": {"100 T nm": 1.1, "1000 T nm": 27.0}, "LAK": {"100 T nm": 1.1, "1000 T nm": 27.0}, "HSE06": {"100 T nm": 0.98, "1000 T nm": 26.0}, "r²SCAN with spin–orbit coupling": {"100 T nm": 1.0, "1000 T nm": 27.0}}, "in_r²SCAN_at_100_T_nm": {"field along x": {"current along x": 1.1, "current along y": 1.6, "current along z": 2.5}, "field along y": {"current along x": 1.6, "current along y": 0.98, "current along z": 2.5}, "field along z": {"current along x": 1.4, "current along y": 1.4, "current along z": 1.2}}}, "Fermi_surface": {"r²SCAN": {"rho_lambda_1e-16_ohm_m2": {"along a": 17.3, "along c": 23.8, "mean": 19.0}, "mean_speed_1e5_m_s": 4.25, "ballistic_conductance_1e15_S_m2": {"(0001)": 0.336, "(10-10)": 0.417, "(11-20)": 0.413, "(10-11)": 0.415}}, "PBEsol": {"rho_lambda_1e-16_ohm_m2": {"along a": 17.2, "along c": 24.6, "mean": 19.1}, "mean_speed_1e5_m_s": 3.95, "ballistic_conductance_1e15_S_m2": {"(0001)": 0.327, "(10-10)": 0.418, "(11-20)": 0.414, "(10-11)": 0.415}}, "LAK": {"rho_lambda_1e-16_ohm_m2": {"along a": 17.7, "along c": 24.1, "mean": 19.4}, "mean_speed_1e5_m_s": 4.49, "ballistic_conductance_1e15_S_m2": {"(0001)": 0.334, "(10-10)": 0.41, "(11-20)": 0.405, "(10-11)": 0.407}}, "HSE06": {"rho_lambda_1e-16_ohm_m2": {"along a": 18.1, "along c": 24.8, "mean": 19.9}, "mean_speed_1e5_m_s": 5.17, "ballistic_conductance_1e15_S_m2": {"(0001)": 0.326, "(10-10)": 0.402, "(11-20)": 0.397, "(10-11)": 0.399}}, "r²SCAN with spin–orbit coupling": {"rho_lambda_1e-16_ohm_m2": {"along a": 17.3, "along c": 23.9, "mean": 19.1}, "mean_speed_1e5_m_s": 4.19, "ballistic_conductance_1e15_S_m2": {"(0001)": 0.335, "(10-10)": 0.417, "(11-20)": 0.413, "(10-11)": 0.414}}}, "at_0_K": {"Hall_coefficient_1e-10_m3_C": {"r²SCAN": {"equal_mean_free_paths": {"field along a": -5.76, "field along c": -2.64, "mean": -4.72}, "equal_relaxation_times": {"field along a": -2.37, "field along c": -4.7, "mean": -3.14}}}, "largest_change_of_a_component_with_finer_meshes_and_sheets_in_r²SCAN": {"equal_mean_free_paths": {"1e-10_m3_C": 0.017, "percent_of_the_largest_component": 0.3}, "equal_relaxation_times": {"1e-10_m3_C": 0.011, "percent_of_the_largest_component": 0.2}}}, "copper_calculated_likewise": {"Hall_coefficient_at_295_K_1e-10_m3_C": {"with_the_phonons'_scattering": {"r²SCAN": -0.399, "PBEsol": -0.389, "RPBE": -0.477}, "equal_mean_free_paths": {"r²SCAN": -0.357, "PBEsol": -0.358, "LAK": -0.35, "HSE06": -0.375}, "equal_relaxation_times": {"r²SCAN": -0.452, "PBEsol": -0.453, "LAK": -0.444, "HSE06": -0.472}}, "transverse_magnetoresistance_at_100_T_nm_percent": {"r²SCAN": 0.027, "PBEsol": 0.027, "LAK": 0.027, "HSE06": 0.028}}, "structure_in_r²SCAN": {"conventional_cell": {"lengths_A": [4.5627, 4.5627, 20.9983], "angles_deg": [90.0, 90.0, 120.0]}, "primitive_vectors_A": [[2.2813, 1.3171, 6.9994], [-2.2813, 1.3171, 6.9994], [0.0, -2.6343, 6.9994]], "fractional_sites": [["Nb", 0.0, 0.0, 0.0], ["Nb", 0.14, 0.14, 0.14], ["Nb", 0.86, 0.86, 0.86], ["Be", 0.5, 0.5, 0.5], ["Be", 0.3344, 0.3344, 0.3344], ["Be", 0.6656, 0.6656, 0.6656], ["Be", 0.416, 0.9242, 0.416], ["Be", 0.416, 0.416, 0.9242], ["Be", 0.9242, 0.416, 0.416], ["Be", 0.584, 0.0758, 0.584], ["Be", 0.0758, 0.584, 0.584], ["Be", 0.584, 0.584, 0.0758]]}, "run_times": ["r²SCAN relaxation of the crystal, with a search for lower electronic states, in our DFT code (12 atoms): 83 s on 32 vCPUs (AMD EPYC).", "r²SCAN Fermi sheets at 295 K, with their orbits in a magnetic field, in our DFT code (12 atoms): 277 s on 16 vCPUs (Intel Xeon).", "r²SCAN Fermi sheets at 0 K, with their orbits in a magnetic field, in our DFT code, 2 runs (12 atoms): 24 to 128 s each on 16 vCPUs (AMD EPYC, Intel Xeon).", "PBEsol Fermi sheets at 295 K, with their orbits in a magnetic field, in our DFT code (12 atoms): 276 s on 16 vCPUs (Intel Xeon).", "LAK Fermi sheets at 295 K, with their orbits in a magnetic field, in our DFT code (12 atoms): 222 s on 16 vCPUs (Intel Xeon).", "HSE06 Fermi sheets at 295 K, with their orbits in a magnetic field, in our DFT code (12 atoms): 174 s on 16 vCPUs (Intel Xeon).", "r²SCAN with spin–orbit coupling Fermi sheets at 295 K, with their orbits in a magnetic field, in our DFT code, in which at least one calculation stopped for want of memory: 145 s on 16 vCPUs (Intel Xeon).", "r²SCAN with spin–orbit coupling Fermi sheets at 295 K, with their orbits in a magnetic field, in our DFT code (12 atoms): 54 s on 16 vCPUs (AMD EPYC).", "r²SCAN with spin–orbit coupling Fermi sheets at 295 K, for the sum over their triangles, in our DFT code (12 atoms): 67 s on 16 vCPUs (AMD EPYC)."]}